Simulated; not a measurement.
{"formula": "Y3SbP2", "space_group": "P-3m1", "property": "relaxed structure and formation energy", "method": {"name": "r²SCAN", "program": "dft", "known_error": "On compounds other than oxides and halides in our tests, it missed measured formation enthalpies by 0.06 eV per atom and volumes by 1.6% on average. Its competing phases and elements may have used any of our builds. Put on one zero, their energies agreed within 0.13 meV per atom in nine of ten, but about one magnetic run in fifty ended in another state."}, "notes": ["A learned potential took the relaxation's first steps, and DFT finished it. No distortion of lower symmetry was looked for, except any that an order of spins or orbitals brings, so the crystal may be unstable against one.", "The values with spin–orbit coupling rest on a further run, with no atom moved. All the others leave it out.", "The hull is built from a list of measured and predicted phases of these elements, in the same method. Most of those were relaxed by a learned potential and then loosely by DFT, which in a few left the potential's cell as it was.", "In our tests the cohesive energies of 22 transition metals missed by 0.4 eV per atom on average, and a compound carries its elements' errors in proportion.", "The states at the Fermi level are averaged over about 0.1 eV.", "A label such as Y1 counts that element's sites, in the structure's order.", "The formation energy is relative to hcp Y (ferromagnetic in r²SCAN, unlike the real metal; the moments lower that metal by about 40 meV per Y atom), rhombohedral Sb and black P (measured enthalpies usually start from red P or else from white P, which lies higher).", "Our list of phases has no other structure of this formula, so none was compared."], "values": {"formation_energy_eV_per_atom": -1.682, "energy_above_hull_meV_per_atom": 33, "cohesive_energy_eV_per_atom": 5.29, "band_gap_eV": 0.0, "states_at_fermi_level_per_eV_per_atom": 0.16, "unenhanced_sommerfeld_coefficient_mJ_per_K2_per_mol_of_atoms": 0.38, "density_g_per_cm3": 4.98, "volume_Å3_per_atom": 25.02, "magnetic_order": "none", "formation_energy_with_spin_orbit_eV_per_atom": -1.684, "band_gap_with_spin_orbit_eV": 0.0, "states_at_fermi_level_with_spin_orbit_per_eV_per_atom": 0.16, "dimensions_of_bonding": 3, "is_polar": false, "nearest_neighbours_Å": {"Y–P": 2.85, "Y–Sb": 3.07}, "neighbours": {"Y1": "6 P at 2.87 Å [YP₆ octahedron]", "Y2": "3 P at 2.85 Å and 3 Sb at 3.07 Å", "Sb": "6 Y at 3.07 Å [octahedron, angles 84 to 96°]", "P": "6 Y (3 at 2.85 and 3 at 2.87 Å) [PY₆ octahedron]"}, "shortest_distances_of_other_pairs_Å": {"Y–Y": 3.98}, "lowest_mixture_of_other_formulas": [{"formula": "YP", "space_group": "Fm-3m", "share_of_atoms": 0.667, "formation_energy_eV_per_atom": -1.872, "structure_is_from": "the Materials Project"}, {"formula": "YSb", "space_group": "Fm-3m", "share_of_atoms": 0.333, "formation_energy_eV_per_atom": -1.399, "structure_is_from": "the Materials Project"}], "energy_above_that_mixture_meV_per_atom": 33}, "structure": {"cell": {"a": 4.107, "c": 10.28}, "sites": [["Y", "1a", 0, 0, 0], ["Y", "2d", "1/3", "2/3", 0.3109], ["Sb", "1b", 0, 0, 0.5], ["P", "2d", "1/3", "2/3", 0.8421]], "relaxed_in": "r²SCAN", "before_relaxation": {"source": "a calculated one from the Open Quantum Materials Database", "space_group": "P-3m1", "cell": {"a": 4.09, "c": 10.323}, "sites": [["Y", "1a", 0, 0, 0], ["Y", "2d", "1/3", "2/3", 0.3085], ["Sb", "1b", 0, 0, 0.5], ["P", "2d", "1/3", "2/3", 0.8426]]}}, "notes_on_the_results": {"notes": ["Through its 6 P, Y1 shares edges with 12 Y, and corners with 6 Y (Y–P–Y 179°). Through its 3 P, Y2 shares edges with 3 Y, and corners with 9 Y (Y–P–Y 92 to 179°). That count leaves out Sb.", "No lower state came from starting with parallel spins.", "Its electrons could fill whole bands, but these overlap the next by at least 1.12 eV."]}, "run_times": {"relaxation_and_ground_state": ["The learned potential PET-MAD, first guess at the structure, which DFT may not use (6 atoms): 10 s on 4 vCPUs (AMD EPYC).", "r²SCAN single point, 5 runs (6 atoms): from 6 s (243 k-points, light settings) to 10 s (243 k-points, spin-polarised, light settings) on 4 vCPUs (AMD EPYC), summing to 42 s.", "r²SCAN relaxation (6 atoms, 243 k-points, 5 steps): 16 s on 4 vCPUs (AMD EPYC).", "r²SCAN single point with band energies (6 atoms, 400 k-points, bands at 192 k-points): 12 s on 4 vCPUs (AMD EPYC).", "r²SCAN single point with density of states (6 atoms, 144 k-points, 1,152-point k-mesh for the density of states): 11 s on 4 vCPUs (AMD EPYC).", "r²SCAN+SOC single point with density of states (6 atoms, 144 k-points, 1,152-point k-mesh for the density of states): 10 s on 16 vCPUs (AMD EPYC).", "Together these used 8.7 vCPU-minutes."]}}